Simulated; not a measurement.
{"formula": "Ag2SnF6", "space_group": "P4_2/mnm", "property": "large polarons", "method": {"name": "r²SCAN, by Fröhlich's model and Feynman's solution of it, from the band masses, the Born charges and the vibrations at Γ", "program": "dft", "known_error": "In our tests on six simple semiconductors and halides, the electrons' coupling lay within 20% of the value that follows from measurements in five (listed by Devreese, arXiv:cond-mat/0004497) and was half of it in CuCl (whose measured phonon we took from memory), and holes, edges of d or f bands and compounds of Pb, Bi or Po weren't tested."}, "notes": ["Spin–orbit coupling is left out. Where an edge is made of the levels of Sn, other than s levels, it can change that carrier's mass severalfold, and the other values change with the mass.", "Masses are in electron masses, at the polar phonons' energy from each band edge, and α is the Fröhlich coupling. The model leaves out short-range forces, which can trap a carrier whatever its α.", "Here k is in the reciprocal vectors of the cell that is given.", "The remaining notes are on the crystal's structure and ground state.", "r²SCAN puts Cu's and Ag's filled d levels too high, so such a compound's gap is typically 1 to 2 eV too narrow, and can close."], "caution": "Some of these results are doubtful; see the notes after them.", "values": {"electron_frohlich_coupling": null, "electron_polaron_binding_meV": null, "electron_polaron_mass_m_e": null, "hole_frohlich_coupling": null, "hole_polaron_binding_meV": null, "hole_polaron_mass_m_e": null, "mean_longitudinal_polar_phonon_meV": null}, "structure": {"cell": {"a": 5.289, "c": 10.532}, "sites": [["Ag", "4e", 0, 0, 0.3382], ["Sn", "2a", 0, 0, 0], ["F", "4f", 0.2639, 0.2639, 0], ["F", "8j", 0.3186, 0.3186, 0.3628]], "relaxed_in": "r²SCAN", "starting_structure": "a calculated one from the Alexandria database"}, "ground_state": {"method": "r²SCAN", "program": "dft", "energy_above_hull_meV_per_atom": 9, "magnetic_order": "none"}, "notes_on_the_results": {"notes": ["A vibration at Γ is imaginary, at 32i cm⁻¹, so the crystal would distort. That vibration's kinetic energy is 100% F.", "ε∞ is 2.47. What follows is for the undistorted crystal, and leaves out any vibration that stays imaginary with the long wave's own field. By the others, 1/ε∞ − 1/ε₀, as a mean over directions, is 0.240. The longitudinal polar modes that screen most lie between 12 and 71 meV. One mean stands for them only roughly. Of all this, only ε∞ counts as a value.", "Electrons, at Γ: the conductivity mass is 0.51, and α uses ⟨√m⟩² = 0.51. Summed over the polar modes, α is 3.73, and with a mean phonon of 32 meV the length √(ħ/2mω) is 15.4 Å. The polaron is bound by 125 meV, and its mass is 1.2. None of these numbers for the electrons counts as a value, since the crystal would distort.", "Holes, at a point near k = (0.37, 0.08, 0): the conductivity mass is 4.8, and α uses ⟨√m⟩² = 7.4. Summed over the polar modes, α is 14.34, and with a mean phonon of 32 meV the length √(ħ/2mω) is 4.0 Å. The polaron is bound by 778 meV, and its mass is 12000. With the band's anisotropy, the coupling is taken to add to the polaron's mass as α = 19.33 would in a round band. By direction and band, the masses run from about 2.3 to 30 or more, so one mass stands for them only roughly. The polaron's binding and mass are unsure, since so strongly coupled a carrier may well trap itself and hop, which a large polaron's model doesn't describe. Another valley at a point near k = (0, 0, 0.01), 0.07 eV further from the gap, is left out. None of these numbers for the holes counts as a value, since the crystal would distort.", "The remaining notes are on the crystal's structure and ground state.", "The crystal lies 9 meV per atom above another structure of this formula, one from our own calculations in space group C2/m."]}, "run_times": {"this_property": ["r²SCAN DFPT Γ-point phonons, permittivity and Born charges with their ground state (18 atoms, 75 k-points, further k-points of its own for the field's response): 35 s on 16 vCPUs (AMD EPYC).", "r²SCAN single point with band energies, 2 runs (18 atoms, 36 k-points): 17 s (bands at 196 k-points) and 23 s (bands at 49 k-points) on 16 vCPUs (Intel Xeon).", "r²SCAN single point with band energies, 2 runs (18 atoms, 36 k-points, bands at 3 k-points): 10 s each on 4 vCPUs (Intel Xeon).", "Together these used 21 vCPU-minutes."]}}